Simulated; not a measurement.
{"formula": "Sr2NiPdO5", "space_group": "Cmc2_1", "property": "altermagnetism and spin splitting", "method": {"name": "r²SCAN+U (U = 2.4 eV on Ni)", "program": "dft", "known_error": "Its classing of a given order agreed with a second analysis for all 137 antiferromagnets in our tests, so it is as sure as the calculated order and structure."}, "notes": ["The remaining notes are on the crystal's structure and ground state.", "In our tests on oxides of divalent Mn or Ni, the gap in r²SCAN with a U was mostly too narrow, by up to 1.8 eV.", "r²SCAN+U can choose the wrong magnetic order, or give one to a crystal that really has none."], "structure": {"cell": {"a": 3.249, "b": 13.791, "c": 10.681}, "sites": [["Sr", "4a", 0, 0.0905, 0], ["Sr", "4a", 0, 0.1349, 0.3591], ["Ni", "4a", 0, 0.4519, 0.2134], ["Pd", "4a", 0, 0.2186, 0.6349], ["O", "4a", 0, 0.0733, 0.6068], ["O", "4a", 0, 0.2697, 0.0152], ["O", "4a", 0, 0.3045, 0.2504], ["O", "4a", 0, 0.3644, 0.6715], ["O", "4a", 0, 0.4997, 0.3775]], "relaxed_in": "r²SCAN+U (U = 2.4 eV on Ni)", "starting_structure": "a calculated one from the Alexandria database"}, "values": {"is_altermagnet": false, "largest_spin_moment_within_a_sphere_μB": 1.6, "best_other_order_less_best_altermagnet_meV_per_magnetic_atom": -14}, "ground_state": {"method": "r²SCAN+U", "program": "dft", "energy_above_hull_meV_per_atom": 104, "magnetic_order": "antiferromagnetic"}, "notes_on_the_results": {"notes": ["In the calculated order, spins are opposed in all of the Ni–Ni pairs at 3.25 Å. The real crystal's pattern can be another.", "It isn't an altermagnet, since a translation takes one spin's atoms to the other's, which makes the two spins' bands the same at every k-point. Of the orders that were searched, the best altermagnet lies 14 meV per Ni higher. That compares the best order of each sort on the structure and k-points of the search's rougher runs, and so leaves out what each gains by relaxing."]}}